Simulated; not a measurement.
{"formula": "PbS", "space_group": "Pnma", "property": "Bader charges", "method": {"name": "r²SCAN+rVV10, with Bader's analysis of the density", "program": "our DFT code", "known_error": "In our tests on over 100 crystals, our DFT code's and VASP's mean charges of an element differed by 0.01 e in the median, and by about 0.3 e at most, in perchlorates, where our DFT code's match a calculation with all the electrons."}, "notes": ["A Bader charge is not an oxidation state: in a salt it's usually smaller, and in an alloy it also counts how the atoms share the space.", "Our own script averages the atoms' charges, and gives any maximum of the density on a bond between two like atoms of a non-metal or metalloid to those atoms.", "The values leave out spin–orbit coupling.", "The remaining notes are on the crystal's structure and ground state.", "Without spin–orbit coupling, the gap in r²SCAN+rVV10 of a compound of Pb, Bi or Po can be far wider than the real one, as it is in PbTe and Bi₂Te₃.", "With spin–orbit coupling a gap in r²SCAN+rVV10 is usually too narrow, so it needn't be nearer the real one than the gap without."], "caution": "The crystal's structure or ground state is in some doubt; see the notes after the results.", "values": {"mean_charges_e": {"Pb": 1.02, "S": -1.02}, "mean_basin_volumes_Å3": {"Pb": 24.8, "S": 27.6}}, "structure": {"cell": {"a": 11.773, "b": 4.202, "c": 4.236}, "sites": [["Pb", "4c", 0.1253, 0.25, 0.1369], ["S", "4c", 0.3566, 0.25, 0.0792]], "relaxed_in": "r²SCAN+rVV10", "starting_structure": "a calculated one from the Materials Project"}, "ground_state": {"method": "r²SCAN+rVV10", "program": "our DFT code", "energy_above_hull_meV_per_atom": 14, "magnetic_order": "none"}, "notes_on_the_results": {"notes": ["The remaining notes are on the crystal's structure and ground state.", "Started from a learned potential's guess instead, DFT relaxes the crystal into another form, with space group Fm-3m and 26.22 Å³ per atom, which is 14 meV per atom lower.", "The crystal lies 14 meV per atom above another structure of this formula, a measured one (COD 9013402) in space group Fm-3m."]}, "run_times": {"this_property": ["Our DFT code, r²SCAN+rVV10 single point with Bader charges (8 atoms, 196 k-points): 8 s on 4 vCPUs (AMD EPYC)."]}}